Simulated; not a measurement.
{"formula": "Li3Tb2ErSe6", "space_group": "C2/m", "property": "effective masses", "method": {"name": "r²SCAN without spin–orbit coupling or phonons, as the bare bands' conductivity masses, averaged over each edge's carriers at 300 K", "program": "Our DFT code and BoltzTraP2 26.3.1", "known_error": "We have no test with 4f electrons in the core, and in our tests against HSE06 with spin–orbit coupling, r²SCAN's mean masses were 8% off for the electrons of 12 semiconductors and 13% off for the holes of nine, which were mostly too light."}, "notes": ["A carrier's mass is the harmonic mean over directions.", "The distance to the next band is the least at one k-point, among the states within 0.1 eV of the edge.", "Real 4f levels, which are left out, can lie within the gap, and then take the place of a band edge.", "Coordinates of k are in the reciprocal axes of the conventional cell.", "The remaining notes are on the crystal's structure and ground state.", "Tb and Er are calculated as trivalent, with their 4f electrons held in the core, so those moments and levels are left out. Their PAW files are pslibrary's, regenerated with an added f projector that was set by agreement with VASP.", "The gap in r²SCAN is typically 20 to 30% too narrow, by our tests."], "structure": {"cell": {"a": 7.024, "b": 12.165, "c": 6.899, "beta": 109.83}, "sites": [["Li", "2a", 0, 0, 0], ["Li", "4g", 0, 0.3342, 0], ["Tb", "4h", 0, 0.1667, 0.5], ["Er", "2d", 0, 0.5, 0.5], ["Se", "4i", 0.2537, 0, 0.7508], ["Se", "8j", 0.2488, 0.335, 0.7515]], "relaxed_in": "r²SCAN", "starting_structure": "a calculated one from the Alexandria database"}, "values": {"electron_mass_mₑ": 0.44, "electron_masses_by_direction_mₑ": {"along b": 0.41, "along a": 0.41, "normal to the ab plane": 0.54}, "electron_density_of_states_mass_mₑ": 1.1, "effective_density_of_conduction_states_at_300_K_per_cm3": 3.1e+19, "conduction_bottom_at": "zone-boundary point k = (0, 1, 0)", "distance_to_the_next_conduction_band_eV": 0.56, "hole_mass_mₑ": 0.77, "hole_masses_by_direction_mₑ": {"normal to the ab plane": 0.35, "along a": 1.9, "along b": 1.9}, "hole_density_of_states_mass_mₑ": 2.1, "effective_density_of_valence_states_at_300_K_per_cm3": 7.8e+19, "valence_top_at": "near k = (0.11, 0.15, −0.03)", "distance_to_the_next_valence_band_eV": 0.01}, "ground_state": {"method": "r²SCAN", "program": "our DFT code", "energy_above_hull_meV_per_atom": 0, "magnetic_order_without_4f_moments": "none"}, "run_times": {"this_property": ["Our DFT code, r²SCAN single point with band energies, 6 runs (12 atoms, 36 k-points): from 8 s (bands at 64 k-points) to 33 s (bands at 320 k-points) on 16 vCPUs, summing to 2.1 min.", "Our DFT code, r²SCAN single point with band energies (12 atoms, 36 k-points, bands at 1 k-point): 11 s on 4 vCPUs (Intel Xeon).", "BoltzTraP2, band interpolation and Boltzmann transport (12 atoms, 5 bands, 710 irreducible k-points): 19 s on 4 vCPUs (AMD EPYC).", "Together these used 36 vCPU-minutes."]}}